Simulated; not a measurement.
{"formula": "Sr2GaSbO6", "space_group": "Fm-3m", "property": "orbital make-up of the electronic states", "method": {"name": "r²SCAN, with Löwdin's projections of the states", "program": "our DFT code", "known_error": "In our tests on 61 crystals, our DFT code and VASP agreed within 0.05 eV on a centre and 1 point on a share nine times in ten, but another choice of orbitals often changes a share by 10 to 60% of itself, and typically moves a centre by 0.1 eV, or by 0.3 for an early metal's d and 0.7 for a metal's p."}, "notes": ["Our DFT code projects the states on free atoms' orbitals, made orthogonal by Löwdin's method, and our own script averages over energy, so counts and shares are approximate.", "A shell's centre is the mean energy of the middle 80% of its filled states, over all its element's atoms, and its marks are the means around their 10% and 90% points. Its count includes its share of the bonds, so a formally empty shell has one too.", "What a shell has below the lowest energy that is counted, as in the 2s bands of N, O and F, is left out, so its count can be short.", "Energies are from the valence-band top, and states are counted down to −12 eV, or −17 for Ga 4s and Sb 5s. A shell may have gaps between its marks, so its centre is a mean and needn't be a level. Weight in a distant band can pull a mark far out, and the centre too.", "The shares of the highest filled and the lowest empty state are means over any states that are degenerate with them. Those within 0.3 eV can differ, since a flatter band nearby can outweigh that state.", "The rest of the states lies in shells that aren't named, such as most elements' outer s, or in no orbital, as between the atoms. Most metals' empty p shells aren't projected on, so their neighbours' counts and shares take in part of that weight.", "The empty d shell of Sr is projected on for the shares, and not for the counts.", "The d shell of Sr is wide enough to take in part of the neighbours' states, so its weight in the filled states can be too high.", "These states are calculated without spin–orbit coupling, which would split Sb 5p.", "The remaining notes are on the crystal's structure and ground state.", "A real form can lie above another if it is made at high pressure or temperature. DFT can also misrank two forms, as r²SCAN puts rutile above anatase, and hcp Co above bcc.", "The gap in r²SCAN is typically 20 to 30% too narrow, by our tests."], "caution": "The crystal's structure or ground state is in some doubt; see the notes after the results.", "structure": {"cell": {"a": 7.875}, "sites": [["Sr", "8c", 0.25, 0.25, 0.25], ["Ga", "4a", 0, 0, 0], ["Sb", "4b", 0.5, 0.5, 0.5], ["O", "24e", 0.2501, 0, 0]], "relaxed_in": "r²SCAN", "starting_structure": "a calculated one from the Materials Project"}, "values": {"filled_shells": {"Ga 4s": {"electrons_per_atom": 0.4, "centre_eV": -6.77, "lower_mark_eV": -9.1, "upper_mark_eV": -3.8}, "Ga 4p": {"electrons_per_atom": 0.8, "centre_eV": -4.25, "lower_mark_eV": -6.9, "upper_mark_eV": -2.1}, "Sb 5s": {"electrons_per_atom": 0.6, "centre_eV": -8.22, "lower_mark_eV": -10.2, "upper_mark_eV": -6.2}, "Sb 5p": {"electrons_per_atom": 1.1, "centre_eV": -4.78, "lower_mark_eV": -6.5, "upper_mark_eV": -2.5}, "O 2p": {"electrons_per_atom": 5.2, "centre_eV": -2.12, "lower_mark_eV": -5.4, "upper_mark_eV": -0.6}}, "shares_within_0.3_eV_of_the_valence_band_top_percent": {"O 2p": 98, "Sr 4d": 1, "the rest": 1}, "shares_within_0.3_eV_of_the_conduction_band_bottom_percent": {"Sb 5s": 34, "Ga 4s": 30, "O 2p": 9, "the rest": 26}, "shares_of_the_highest_filled_state_percent": {"O 2p": 99, "the rest": 1}, "shares_of_the_lowest_empty_state_percent": {"Sb 5s": 35, "Ga 4s": 32, "O 2p": 5, "the rest": 29}}, "ground_state": {"method": "r²SCAN", "program": "our DFT code", "energy_above_hull_meV_per_atom": 6, "magnetic_order": "none"}, "notes_on_the_results": {"notes": ["The remaining notes are on the crystal's structure and ground state.", "The crystal lies 6 meV per atom above another structure of this formula, one from the Materials Project in space group I4/m."]}, "run_times": {"this_property": ["Our DFT code, r²SCAN single point with density of states, 2 runs (10 atoms, 6×6×6 k-mesh, 12×12×12 k-mesh for the density of states): 12 s each on 4 vCPUs (AMD EPYC).", "Of these, the runs added for the analysis of the shells (methods run: r²SCAN) used 48 vCPU-seconds.", "Of these, the runs added for the analysis of the band edges (methods run: r²SCAN) used 48 vCPU-seconds.", "A calculation may also rest on runs that weren't added for it."]}}